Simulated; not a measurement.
{"material": "amorphous Ge₁O₁.₇₁N₀.₁₉ on GaN", "family": "amorphous insulators on GaN and silicon carbide", "design": {"channel": "GaN", "host": "Ge", "guest": null, "share": 0.5, "nitrogen": 0.1}, "what": "one cell of amorphous Ge₁O₁.₇₁N₀.₁₉", "formula": "Ge40N8O68", "method": "Quenched from the melt with the learned potential PET-MAD, which also gave the vibrations, and relaxed with its cell in r²SCAN (our DFT code). The gap with vibrations is from one snapshot, so its difference from the gap at rest is noisy. A gap is at Γ. It passes over one filled level for every 20 anions, and up to as many empty ones that are spread over fewer than ten atoms. The optical permittivity is from r²SCAN in VASP.", "check_against_measurements": {"summary": "Barriers for holes were compared with 18 photoemission values from three groups, mostly of simple oxides on GaN. A change of insulator within one group's values was 0.63 eV off, against 1.03 eV for predicting no change, but among the metal oxides alone it was hardly better than predicting no change. Barriers for electrons failed the same check (1.6 eV off, no better than no change), and oxynitrides, the interface's own dipole and the other properties are unchecked.", "properties": {"barrier for holes": {"bar": "missed, with an error in a change of 0.63 eV, where 0.5 was allowed and predicting no change gives 1.03", "least_change_taken_as_resolved": "0.65 eV"}}, "failed": {"barrier for electrons": "an error in a change of 1.63 eV, against a bar of 0.50 and 1.60 for predicting no change"}}, "known_limit": "Against 12 measured cases on GaN and SiC, ten of this method's conduction edges were within about 0.8 eV, as often high as low. MgO's was about 3 eV too low, and that of an oxide of Al and Ti 1.5 eV too high. So a change in the barrier for electrons between insulators was no better than predicting none.", "caveats": ["By our own rule, a cell is partly crystallised if its cations' strongest Bragg peak is over half a perfect crystal's. Glassy ones have 0.15 to 0.4 of it, and some lie between.", "The hybrid's gaps of these glasses can miss those of real films by about 2 eV either way. Silica's is 9.9 eV against a measured 8.9 (Afanas'ev and Stesmans, 2000), and MgO's barriers on GaN are 2.3 eV for holes and 0.1 for electrons, against a measured 1.2 and 2.8 (Supardan and colleagues, 2019)."], "quench_ps": 15.0, "partly_crystallised": false, "density_g_cm3": 3.908, "optical_permittivity_zz": 2.892, "gap_ev": {"r2scan": 2.943, "hse06": 4.062, "dielectric_dependent_pbe0": 5.776, "dielectric_dependent_pbe0_with_vibrations": 5.492}, "cations": {"Ge": {"anions_around": 4.025, "median_bond_angstrom": 1.753}}, "largest_force_left_ev_angstrom": 0.041, "structure_from_learned_potential": {"lattice_angstrom": [[12.012, 0.0, 0.0], [0.0, 12.012, 0.0], [0.0, 0.0, 12.012]], "sites_fractional": [["O", 0.5661, 0.9982, 0.9184], ["Ge", 0.9862, 0.1734, 0.7013], ["O", 0.8542, 0.2083, 0.6564], ["Ge", 0.7117, 0.2134, 0.6702], ["Ge", 0.0055, 0.7576, 0.8574], ["O", 0.6733, 0.7033, 0.2561], ["O", 0.8201, 0.398, 0.5071], ["Ge", 0.7471, 0.5781, 0.2563], ["Ge", 0.2422, 0.0786, 0.0323], ["O", 0.2275, 0.3031, 0.7615], ["O", 0.0369, 0.4795, 0.4739], ["O", 0.5606, 0.6764, 0.7127], ["N", 0.4902, 0.7342, 0.4666], ["O", 0.4154, 0.5628, 0.568], ["Ge", 0.1812, 0.7485, 0.2915], ["N", 0.8959, 0.4905, 0.926], ["O", 0.4284, 0.8771, 0.0883], ["Ge", 0.8422, 0.0253, 0.3265], ["O", 0.9332, 0.9956, 0.435], ["O", 0.4732, 0.0008, 0.6989], ["O", 0.6609, 0.3076, 0.0933], ["Ge", 0.5117, 0.4736, 0.2495], ["O", 0.6072, 0.9539, 0.4999], ["Ge", 0.369, 0.6653, 0.3959], ["O", 0.0588, 0.8003, 0.3593], ["O", 0.0715, 0.6298, 0.8336], ["Ge", 0.026, 0.4941, 0.8428], ["Ge", 0.1305, 0.8575, 0.0511], ["O", 0.0344, 0.4335, 0.7106], ["Ge", 0.4461, 0.9903, 0.179], ["O", 0.1916, 0.4346, 0.3058], ["Ge", 0.1482, 0.2789, 0.8817], ["Ge", 0.4001, 0.5054, 0.0234], ["O", 0.0109, 0.79, 1.0], ["N", 0.2381, 0.4197, 0.5559], ["Ge", 0.7408, 0.4636, 0.6074], ["O", 0.7336, 0.1158, 0.3602], ["O", 0.501, 0.5424, 0.1214], ["O", 0.1179, 0.0028, 0.0222], ["O", 0.3695, 0.9446, 0.494], ["Ge", 0.3574, 0.0236, 0.6175], ["O", 0.8947, 0.3015, 0.0951], ["Ge", 0.4913, 0.883, 0.4374], ["O", 0.7715, 0.1067, 0.0414], ["Ge", 0.3977, 0.2157, 0.4479], ["O", 0.2175, 0.2159, 0.9904], ["Ge", 0.4948, 0.4455, 0.8405], ["Ge", 0.1679, 0.5066, 0.1823], ["O", 0.1088, 0.8845, 0.5534], ["O", 0.0957, 0.8463, 0.7879], ["O", 0.4385, 0.375, 0.9585], ["N", 0.2218, 0.644, 0.4244], ["Ge", 0.7724, 0.443, 0.847], ["Ge", 0.5512, 0.2312, 0.1503], ["O", 0.4995, 0.1357, 0.3785], ["O", 0.4166, 0.5366, 0.3363], ["O", 0.9233, 0.3247, 0.323], ["O", 0.7782, 0.2978, 0.8856], ["O", 0.6331, 0.184, 0.5535], ["Ge", 0.1097, 0.9433, 0.6837], ["O", 0.4532, 0.3457, 0.4826], ["O", 0.7863, 0.8982, 0.2881], ["O", 0.1125, 0.4126, 0.9292], ["O", 0.1544, 0.0321, 0.374], ["N", 0.5271, 0.9136, 0.292], ["O", 0.6565, 0.8806, 0.0992], ["O", 0.4385, 0.8187, 0.8509], ["O", 0.3307, 0.7746, 0.3017], ["O", 0.9126, 0.1028, 0.2245], ["Ge", 0.213, 0.1253, 0.2804], ["Ge", 0.5192, 0.6977, 0.8513], ["Ge", 0.9148, 0.4437, 0.4075], ["N", 0.4317, 0.5788, 0.8901], ["O", 0.677, 0.3551, 0.6856], ["O", 0.6768, 0.8866, 0.7349], ["O", 0.7847, 0.9286, 0.9329], ["O", 0.0232, 0.2127, 0.8386], ["O", 0.8615, 0.5652, 0.3458], ["Ge", 0.3636, 0.8798, 0.9582], ["Ge", 0.6776, 0.996, 0.0139], ["Ge", 0.5383, 0.6421, 0.5762], ["Ge", 0.1783, 0.5021, 0.4377], ["O", 0.2417, 0.8012, 0.9725], ["O", 0.1422, 0.6471, 0.1904], ["O", 0.1119, 0.21, 0.2081], ["O", 0.2407, 0.0049, 0.7009], ["O", 0.4506, 0.3873, 0.7158], ["N", 0.3089, 0.0733, 0.1731], ["O", 0.2716, 0.4819, 0.084], ["O", 0.1635, 0.8613, 0.1897], ["O", 0.2829, 0.2235, 0.3617], ["O", 0.4773, 0.3286, 0.2276], ["O", 0.6349, 0.4792, 0.8726], ["Ge", 0.387, 0.4223, 0.5882], ["Ge", 0.1435, 0.3538, 0.6508], ["Ge", 0.9702, 0.2354, 0.2208], ["Ge", 0.6215, 0.0891, 0.447], ["O", 0.9943, 0.0302, 0.6958], ["O", 0.6491, 0.477, 0.2954], ["O", 0.6637, 0.1284, 0.7752], ["O", 0.6515, 0.7243, 0.9086], ["N", 0.5518, 0.0895, 0.1251], ["O", 0.3563, 0.1634, 0.5774], ["O", 0.8021, 0.5348, 0.1271], ["Ge", 0.6575, 0.8488, 0.2385], ["Ge", 0.5935, 0.9997, 0.7753], ["O", 0.0357, 0.4519, 0.1458], ["O", 0.0732, 0.2356, 0.6012], ["Ge", 0.9133, 0.4605, 0.0722], ["Ge", 0.0633, 0.9287, 0.4233], ["Ge", 0.7466, 0.8195, 0.8474], ["Ge", 0.7722, 0.246, 0.0202], ["O", 0.8151, 0.5127, 0.7238], ["O", 0.6549, 0.5597, 0.5408], ["O", 0.3328, 0.0207, 0.9334], ["O", 0.8688, 0.7512, 0.8065]]}, "structure_after_r2scan": {"lattice_angstrom": [[11.805, 0.384, -0.122], [0.384, 11.98, 0.285], [-0.122, 0.285, 12.356]], "sites_fractional": [["O", 0.5572, 0.0081, 0.9181], ["Ge", 0.9898, 0.1905, 0.7135], ["O", 0.848, 0.2325, 0.7047], ["Ge", 0.7107, 0.2081, 0.6681], ["Ge", 0.0018, 0.7699, 0.8656], ["O", 0.677, 0.7022, 0.2533], ["O", 0.8255, 0.3961, 0.499], ["Ge", 0.7509, 0.5735, 0.2455], ["Ge", 0.2385, 0.084, 0.0375], ["O", 0.2285, 0.3035, 0.7601], ["O", 0.0418, 0.4761, 0.4718], ["O", 0.5186, 0.6996, 0.6983], ["N", 0.4905, 0.7227, 0.4557], ["O", 0.4332, 0.543, 0.559], ["Ge", 0.1737, 0.7502, 0.2874], ["N", 0.8964, 0.4897, 0.9203], ["O", 0.4374, 0.8761, 0.0861], ["Ge", 0.8365, 0.0253, 0.3207], ["O", 0.9342, 0.0081, 0.4279], ["O", 0.4783, 0.0379, 0.6813], ["O", 0.6671, 0.2984, 0.1141], ["Ge", 0.5184, 0.4673, 0.246], ["O", 0.6182, 0.9234, 0.4941], ["Ge", 0.3731, 0.6599, 0.3836], ["O", 0.062, 0.8071, 0.3681], ["O", 0.0741, 0.6383, 0.8729], ["Ge", 0.0313, 0.5079, 0.8461], ["Ge", 0.1212, 0.873, 0.0529], ["O", 0.0554, 0.4789, 0.711], ["Ge", 0.448, 0.985, 0.1758], ["O", 0.19, 0.4359, 0.3047], ["Ge", 0.1579, 0.2849, 0.8821], ["Ge", 0.4014, 0.5109, 0.0224], ["O", 0.0009, 0.8177, 0.9968], ["N", 0.243, 0.4178, 0.5556], ["Ge", 0.7436, 0.4492, 0.6012], ["O", 0.7108, 0.1025, 0.3482], ["O", 0.5054, 0.5384, 0.1187], ["O", 0.1099, 0.0204, 0.0235], ["O", 0.3751, 0.9285, 0.5024], ["Ge", 0.3532, 0.0124, 0.6143], ["O", 0.8975, 0.3028, 0.0959], ["Ge", 0.4948, 0.8731, 0.4331], ["O", 0.7738, 0.1004, 0.0316], ["Ge", 0.3829, 0.2053, 0.4571], ["O", 0.2272, 0.2248, 0.9961], ["Ge", 0.4897, 0.4477, 0.8417], ["Ge", 0.1663, 0.5128, 0.1818], ["O", 0.1096, 0.8919, 0.5575], ["O", 0.0896, 0.8449, 0.7842], ["O", 0.4473, 0.3796, 0.9641], ["N", 0.2256, 0.6397, 0.4141], ["Ge", 0.775, 0.4403, 0.8469], ["Ge", 0.5553, 0.2232, 0.1613], ["O", 0.4964, 0.118, 0.4143], ["O", 0.4222, 0.5285, 0.3315], ["O", 0.9328, 0.3188, 0.3258], ["O", 0.7622, 0.3041, 0.9036], ["O", 0.7084, 0.1174, 0.5642], ["Ge", 0.1125, 0.9443, 0.6845], ["O", 0.454, 0.317, 0.5046], ["O", 0.7955, 0.8934, 0.2893], ["O", 0.1231, 0.4179, 0.9273], ["O", 0.1637, 0.0305, 0.3782], ["N", 0.5276, 0.9089, 0.2907], ["O", 0.6662, 0.8822, 0.1029], ["O", 0.4314, 0.8292, 0.8539], ["O", 0.3254, 0.7711, 0.289], ["O", 0.8956, 0.1119, 0.2206], ["Ge", 0.2177, 0.1198, 0.2804], ["Ge", 0.5089, 0.7015, 0.8397], ["Ge", 0.922, 0.4377, 0.4042], ["N", 0.4283, 0.5838, 0.889], ["O", 0.6516, 0.3435, 0.6332], ["O", 0.6661, 0.8984, 0.738], ["O", 0.775, 0.9227, 0.9311], ["O", 0.0323, 0.2216, 0.8456], ["O", 0.8721, 0.5581, 0.3284], ["Ge", 0.361, 0.8836, 0.9633], ["Ge", 0.6733, 0.9977, 0.0127], ["Ge", 0.5368, 0.6387, 0.5755], ["Ge", 0.1829, 0.5002, 0.4331], ["O", 0.2388, 0.8106, 0.9856], ["O", 0.1274, 0.6527, 0.1928], ["O", 0.1099, 0.2008, 0.2034], ["O", 0.2531, 0.9762, 0.7082], ["O", 0.4384, 0.3825, 0.7304], ["N", 0.3061, 0.0629, 0.1745], ["O", 0.2747, 0.4942, 0.0882], ["O", 0.14, 0.8685, 0.1904], ["O", 0.291, 0.2208, 0.3458], ["O", 0.4848, 0.3232, 0.2373], ["O", 0.6313, 0.4847, 0.8289], ["Ge", 0.3929, 0.4108, 0.5952], ["Ge", 0.1423, 0.3721, 0.6533], ["Ge", 0.9677, 0.2336, 0.2221], ["Ge", 0.6307, 0.0659, 0.4611], ["O", 0.005, 0.0493, 0.6927], ["O", 0.6589, 0.4728, 0.2907], ["O", 0.6457, 0.1467, 0.7773], ["O", 0.6479, 0.7155, 0.8909], ["N", 0.549, 0.087, 0.122], ["O", 0.3066, 0.1463, 0.5622], ["O", 0.7975, 0.5356, 0.1161], ["Ge", 0.665, 0.8492, 0.2399], ["Ge", 0.585, 0.0163, 0.779], ["O", 0.0403, 0.454, 0.1366], ["O", 0.0556, 0.2678, 0.6118], ["Ge", 0.9145, 0.4617, 0.0649], ["Ge", 0.0677, 0.9342, 0.426], ["Ge", 0.7377, 0.8201, 0.8464], ["Ge", 0.7731, 0.242, 0.0319], ["O", 0.8251, 0.469, 0.7177], ["O", 0.6728, 0.576, 0.5596], ["O", 0.3245, 0.0261, 0.9376], ["O", 0.8667, 0.753, 0.8098]]}, "run_times": ["r²SCAN and HSE06 on the channel's crystal in our DFT code (4 atoms): 11 s on 16 vCPUs (Intel Xeon).", "melt, quench and vibrations of the glass with PET-MAD, 6 runs (116 atoms): 1,190 to 2,680 s each on 4 vCPUs (AMD EPYC, Intel Xeon).", "r²SCAN relaxation of the glass in our DFT code, 6 runs (116 atoms): 173 to 667 s each on 16 vCPUs (AMD EPYC).", "levels of the glass in our DFT code, once with HSE06 and twice with dielectric-dependent PBE0, 6 runs (116 atoms): 464 to 934 s each on 16 vCPUs (AMD EPYC).", "melt and quench of the insulator on the channel with PET-MAD, 10 runs (299 atoms): 878 to 6,453 s each on 16 vCPUs (AMD EPYC, Intel Xeon).", "r²SCAN relaxation of the stack in our DFT code, 10 runs (389 atoms): 375 to 1,985 s each on 16 vCPUs (AMD EPYC, Intel Xeon)."]}